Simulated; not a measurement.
{"series": "The resistance of grain boundaries in Nb (bcc): the misorientation of the (114) twin, on other planes through [1-10]", "what_changes": "the plane's inclination to (114). A member keeps its usual name, which may be another description of the same boundary.", "about": "These values are gathered from the members' own records, and the series may have further members that aren't given here. A pair of members is compared in the methods that have both. The methods disagree on it if two put it in opposite orders, each by more than any stated margin, and it's otherwise too close to tell if one is within that margin. Signs are counted likewise. A percentage is null where the mean size is within the margin. Agreement between methods doesn't show that they're right.", "quantities": [{"quantity": "the specific resistance at 300 K, in fΩ m²", "methods_and_checks": ["Landauer transmission from plane-wave DFT, in r²SCAN, PBEsol and LAK (the meta-GGA of Lebeda, Aschebrock and Kümmel), across one flat, ordered boundary that r²SCAN relaxed from potentials' proposals. The resistance leaves out the perfect crystals' ballistic one. This method missed its lab check. As a share of what measured polycrystals show for each boundary crossed, which is itself uncertain by up to twofold, the median resistance of clean coincidence boundaries was about 90% in Al, 20% in Cu and 20% in Ni. Against less certain measurements it was about 50% in Au and 80% in Mo. Aluminium's coherent twin resisted 9 times as much as in its one measurement, in each of two programs. Earlier studies by this method missed too, as real boundaries in bulk metals resisted more than the calculated ones."], "members": [{"member": "Σ9 (114)[1-10] symmetric tilt boundary, at 0.0°", "note": "Few or none of the search's random starts led straight to this form, so a lower one may well exist.", "r²SCAN": 0.684, "PBEsol": 0.662, "LAK": 0.707}, {"member": "Σ9 (111)/(-1-15)[1-10] asymmetric tilt boundary, at 35.3°", "note": "In the transmission's longer slab r²SCAN leaves a force of 0.12 eV/Å on a relaxed atom.", "r²SCAN": 0.806, "PBEsol": 0.772, "LAK": 0.845}, {"member": "Σ9 (552)/(-1-12)[1-10] asymmetric tilt boundary, at 54.7°", "r²SCAN": 0.559, "PBEsol": 0.545, "LAK": 0.574}, {"member": "Σ9 (221)[1-10] symmetric tilt boundary, at 90.0°", "note": "In the transmission's longer slab r²SCAN leaves a force of 0.13 eV/Å on a relaxed atom.", "r²SCAN": 0.539, "PBEsol": 0.513, "LAK": 0.567}], "agreement": {"margin": 0.02, "all methods": {"on_each_member's_sign": {"agree": 4, "disagree": 0}, "on_each_pair's_order": {"agree": 5, "disagree": 0, "too_close_to_tell": 1}}, "PBEsol against r²SCAN": {"on_each_member's_sign": {"agree": 4, "disagree": 0}, "on_each_pair's_order": {"agree": 5, "disagree": 0, "too_close_to_tell": 1}, "mean_difference": -0.024, "mean_absolute_difference_as_percent_of_the_mean_size": 3.7, "mean_absolute_difference_in_changes_between_members_as_percent_of_their_mean_size": 6.9}, "LAK against r²SCAN": {"on_each_member's_sign": {"agree": 4, "disagree": 0}, "on_each_pair's_order": {"agree": 5, "disagree": 0, "too_close_to_tell": 1}, "mean_difference": 0.0262, "mean_absolute_difference_as_percent_of_the_mean_size": 4.1, "mean_absolute_difference_in_changes_between_members_as_percent_of_their_mean_size": 8.3}}}]}